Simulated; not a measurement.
{"formula": "Zr3Co2Zn3", "space_group": "P-62m", "property": "magnetocrystalline anisotropy and orbital moments", "method": {"name": "r²SCAN with spin–orbit coupling, in the projected form, by second variation, summed by tetrahedra, without the spins' canting", "program": "dft", "known_error": "On 20 ferromagnetic metals in our tests, given their measured structures and orders, it had the measured easy direction for 16 and the anisotropy constant within a factor of two for 10, but another order can reverse its sign. r²SCAN has no unique form for spins that can tilt. On 60 random magnets with small cells, in the DFT code but with smearing, older PAW data and coarser k-meshes, the spin–orbit part in its multicollinear form, which we trust less, differed from the projected form's by a median of 21%, and had the other sign for 6."}, "notes": ["The anisotropy is for 0 K, and includes the dipolar energy. We haven't tested the orbital moments against measurements.", "The remaining notes are on the crystal's structure and ground state.", "r²SCAN puts the magnetic metals Cr, Fe and Co too low in energy beside many of their compounds, so one that has been made can seem unstable, most of all where that element is among its competing phases.", "r²SCAN can give a metal moments that are too large, or that the real one lacks, and can choose the wrong order."], "values": {"anisotropy_constant_MJ_per_m3": -0.18, "anisotropy_energy_meV_per_magnetic_atom": -0.077, "easy_plane_at_right_angles_to": "c", "direction_is_clear_of_the_k_point_error": true, "orbital_moments_μB": {"spins along c": {"Co": 0.033}, "spins along a": {"Co": 0.042}}}, "structure": {"cell": {"a": 6.856, "c": 3.269}, "sites": [["Zr", "3f", 0.4197, 0, 0], ["Co", "2d", "1/3", "2/3", 0.5], ["Zn", "3g", 0.7713, 0, 0.5]], "relaxed_in": "r²SCAN", "starting_structure": "a calculated one from the Alexandria database"}, "ground_state": {"method": "r²SCAN", "program": "dft", "energy_above_hull_meV_per_atom": 63, "magnetic_order": "antiferromagnetic"}, "notes_on_the_results": {"notes": ["In the calculated order, spins are parallel out to 3.27 Å, and opposed in all of the Co–Co pairs at 3.96 Å and in all at 5.13 Å. The real crystal's pattern can be another.", "Spin–orbit coupling is added to the collinear state by second variation. In r²SCAN the spin moments within atomic spheres are Co ±0.94 μB.", "The spins lie in the plane at right angles to c. Along c they cost 0.077 meV per magnetic atom more, so K = −0.185 MJ/m³, to within about 0.024 from the k-points and how they are summed.", "In meV per magnetic atom, the energy along a less that along c is made of −0.085 from spin–orbit coupling in second variation with smearing, +0.005 from removing the smearing and +0.003 from the dipolar fields between the atoms (without a sample's shape). Half the change in each element's spin–orbit energy is Zr −0.018, Co −0.083, Zn +0.018. That splits what two elements cause together equally between them, and would add up to the first part if second order were exact.", "Orbital moments are means over a site's atoms, projected on orthogonalised (Löwdin) atomic orbitals, in second variation, and positive where parallel to the atom's spin.", "The dipolar part is summed over the spin density of the run without spin–orbit coupling. It leaves out each atom's field on itself, taking an atom to be all the points that lie nearest to it.", "In its projected form, r²SCAN sees the spin density only along the direction that is being tested, so a tilt of the spins away from that direction has no exchange field. Symmetry lets the spins cant when they lie along some of these directions. The projected form leaves out the energy of that canting, which can exceed the whole anisotropy, and reverse its sign.", "The finest k-mesh has 3,456 points. The directions' energies are summed on it by tetrahedra, which have no smearing but converge more slowly with the k-mesh. The density, the spin and orbital moments and the elements' shares have a Gaussian smearing of 0.1 eV. The PAW data and the cutoff, of 561 eV, are the defaults of the DFT code."]}, "run_times": {"this_property": ["r²SCAN single point (8 atoms, 432 k-points, spin-polarised): 51 s on 4 vCPUs (Intel Xeon).", "NumPy and SciPy, dipolar sum over the spin density: 5 s on 4 vCPUs (Intel Xeon).", "r²SCAN single point with force-theorem magnetic anisotropy, continued from the converged state (8 atoms, 432 k-points, 3,456-point k-mesh for the non-self-consistent bands, spin-polarised): 4.6 min on 4 vCPUs (Intel Xeon).", "Together these used 22 vCPU-minutes."]}}